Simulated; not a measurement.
{"material": "amorphous SiO₂/largely crystalline HfO₂ with an oxide layer of 75% Sn and 25% Tm", "family": "dipole layers between amorphous silica and largely crystalline hafnia", "design": {"dopant": "Sn", "codopant": "Tm", "share": 25}, "added_cations_1e14_per_cm2": {"Sn": 5.44, "Tm": 1.81}, "method": "Learned potentials made this structure. NEP89 quenched the two films, and PET-MAD relaxed them, and then, with every mass set to 25 u, melted the middle of the stack at 5000 K, held it at 3200 K for 4.5 ps, cooled it to 1400 K in 9 ps and then to 100 K, and relaxed it. r²SCAN in our DFT code at 500 eV (PAW, Γ point, dipole correction) then relaxed it for up to 12 steps, towards 0.12 eV/Å. Atoms tagged 0 stayed where the potentials put them, and those tagged 2 moved as one body. The undoped stacks' and crystalline oxides' values were calculated beforehand in our DFT code, with the same PAW files. A threshold shift is the vacuum step of a blank, which is the same stack with a layer of HfO₂, less this stack's. The learned potential is poor for open 4f shells, so it melted Lu in place of Tm, and only the DFT relaxation tells the two apart. There Tm is trivalent, with its 4f electrons held in the core, so their levels are left out of the gap.", "check_against_measurements": "This method missed its check: for six elements, differences between mean shifts were 0.32 V off, where 0.25 was allowed and predicting no change gives 0.44. That supports a large change's direction, and not its size. The other quantities are unchecked. No measured shift was compared for Sn. No measured shift was compared for Tm.", "limits": "There is no silicon channel, gate metal or fixed charge, and the layer was put at the interface by hand. The potentials have no explicit long-range electrostatics. PET-MAD's energies favour large dipoles more than r²SCAN's do, so it probably exaggerates differences between layers. The slab's free faces can set its gap. The melt's height is fixed by an assumed volume for each oxide, which the added thickness mostly repeats.", "note": "This is one small glass. Its step scatters from glass to glass by 0.6 to 1.2 V, depending on the layer, so only the mean of many is a prediction. A state's shares are as our DFT code divides it among the atoms, and another division would give other shares.", "caution": "Some of these results are doubtful; see the notes after them.", "zero_of_the_shifts": "The blank only adds HfO₂ to HfO₂, which should shift nothing, yet its vacuum step lies 0.26 ± 0.05 V from that of the stack with no layer, for an unknown cause. So the zero of these shifts is unsure by about that much, and those from the blank were mostly more negative than the measured ones. This layer's mean shift is negative from the blank and positive from the stack with no layer, so the calculation doesn't show which way it moves a threshold.", "threshold_shift_of_all_cells_V": {"mean": -0.07, "standard_error": 0.075, "cells": 117, "mean_from_the_stack_with_no_layer": 0.19}, "r2SCAN": {"vacuum_step_hafnia_less_silica_eV": -3.467, "slab_gap_eV": 2.001, "highest_filled_state_shares": {"Si": 0.04, "O": 0.95, "Hf": 0.0, "Sn": 0.0, "Tm": 0.01}, "lowest_empty_state_shares": {"Si": 0.02, "O": 0.56, "Hf": 0.11, "Sn": 0.3, "Tm": 0.01}, "threshold_shift_V": 1.492, "largest_force_left_eV_per_angstrom": 1.04, "dopants": {"Sn": {"effective_coordination_number": 5.01, "oxygen_bond_angstrom": 2.03, "share_of_its_oxygens_on_Si": 0.36, "share_of_its_oxygens_on_Hf": 0.64}, "Tm": {"effective_coordination_number": 5.31, "oxygen_bond_angstrom": 2.218, "share_of_its_oxygens_on_Si": 0.89, "share_of_its_oxygens_on_Hf": 0.22}}, "Si_O_Si_bridges": 39, "oxygens_on_one_Si": 18, "O_O_bonds": 0}, "structure_from_the_learned_potentials": {"cell_angstrom": [10.5, 10.5, 30.0], "elements": "Si Si O O O Si O Si Si O O Si O O Si O O O O O O Si O O Si Si Si Si O O O Si O O O O Si O Si O O O O O Si O O O Si O O Si O Si O O Si O O O Si O Si O O O O O Si O Si O O O O Hf O Hf O Hf O O Hf O Hf Hf O O Hf O O O Hf O Hf O Hf O O O Hf O Hf O Hf Hf O Hf O O O O O O O O O O O O Hf O O O O Hf Hf O O Hf O O O Hf Hf Hf O Hf O O Hf O O O O Sn O O Sn Sn O O Sn Tm O O O Tm Sn O O O Sn O O O O", "tags": "01101100010001111011011010111101100111011111110010010011101000001100010021211111222212222112121221111122111221211121212122121212122221222111221111111111111111111111111", "positions_angstrom": [[5.265, 9.789, 6.543], [7.472, 5.83, 9.599], [9.475, 5.89, 16.595], [4.364, 3.748, 6.948], [8.504, 5.195, 10.705], [0.311, 6.176, 17.41], [2.082, 4.79, 7.598], [4.171, 7.804, 8.556], [0.012, 1.104, 7.27], [3.702, 6.897, 15.057], [4.382, 6.175, 8.276], [0.307, 8.926, 6.278], [2.952, 1.602, 7.753], [8.028, 1.647, 12.844], [10.378, 7.506, 13.41], [9.344, 0.359, 10.942], [4.585, 3.942, 14.988], [5.263, 8.869, 7.92], [9.74, 2.837, 11.136], [9.979, 8.736, 12.45], [6.665, 4.502, 9.068], [7.468, 6.582, 14.051], [1.745, 2.945, 9.445], [0.81, 10.486, 6.381], [8.049, 1.526, 14.422], [8.231, 9.89, 6.515], [3.676, 0.132, 13.628], [6.166, 4.008, 15.232], [0.226, 8.117, 14.887], [9.563, 1.511, 14.982], [0.596, 0.721, 8.768], [8.976, 9.303, 11.282], [7.031, 2.647, 15.065], [3.448, 6.298, 5.907], [4.139, 8.991, 5.617], [9.006, 6.598, 13.565], [3.492, 2.528, 11.563], [7.359, 2.276, 10.442], [2.056, 1.378, 9.086], [2.361, 9.729, 13.927], [9.37, 8.316, 10.059], [7.303, 0.151, 15.024], [6.516, 6.824, 10.338], [7.431, 9.363, 11.606], [9.861, 4.352, 10.608], [2.647, 3.921, 11.928], [1.498, 8.148, 5.487], [10.365, 4.466, 9.074], [8.595, 1.73, 11.324], [6.758, 9.815, 5.856], [2.825, 8.132, 7.698], [6.118, 3.201, 9.974], [8.307, 6.558, 8.368], [2.994, 7.885, 6.09], [4.053, 8.174, 10.085], [2.973, 1.285, 10.492], [1.58, 4.973, 12.685], [8.932, 0.849, 6.907], [3.532, 1.583, 12.918], [9.318, 9.075, 5.589], [3.603, 5.219, 7.168], [0.397, 2.699, 7.159], [4.455, 2.186, 7.554], [5.073, 0.924, 6.717], [1.308, 6.678, 13.06], [0.36, 4.996, 11.669], [5.297, 2.321, 8.953], [10.45, 8.149, 7.696], [1.056, 3.74, 8.268], [6.994, 5.063, 14.317], [9.045, 8.014, 8.526], [8.076, 9.159, 7.948], [2.144, 5.719, 24.453], [2.057, 7.195, 20.389], [9.14, 5.719, 24.45], [9.164, 8.904, 19.068], [4.972, 3.192, 11.19], [3.989, 6.054, 20.348], [5.763, 9.432, 17.063], [7.217, 1.026, 20.542], [9.133, 2.909, 24.509], [2.138, 0.468, 24.459], [0.391, 1.76, 24.087], [0.394, 0.507, 22.504], [9.108, 3.326, 19.126], [9.146, 9.598, 22.99], [9.144, 0.47, 24.461], [0.39, 3.233, 22.701], [3.892, 7.008, 24.085], [7.232, 2.693, 19.356], [5.759, 7.239, 20.526], [5.641, 8.158, 24.512], [7.412, 6.072, 20.441], [5.637, 0.468, 24.446], [2.202, 8.683, 18.968], [7.399, 0.501, 22.503], [2.142, 4.346, 22.982], [9.234, 4.616, 20.851], [5.334, 1.973, 20.483], [0.398, 2.309, 18.771], [3.605, 0.553, 16.995], [7.36, 10.208, 19.025], [9.137, 4.344, 22.984], [7.378, 5.755, 22.503], [0.372, 6.085, 20.458], [5.604, 8.762, 19.086], [9.065, 9.885, 17.151], [5.634, 4.348, 22.986], [2.144, 2.91, 24.51], [3.957, 4.674, 18.91], [2.142, 8.161, 24.511], [2.056, 4.684, 20.738], [2.165, 9.864, 20.802], [5.616, 9.926, 20.84], [7.396, 8.479, 22.7], [3.571, 2.096, 18.585], [5.637, 5.716, 24.464], [9.206, 9.879, 20.824], [3.88, 0.499, 22.498], [0.262, 7.507, 18.432], [5.642, 9.59, 22.982], [5.634, 2.909, 24.51], [5.614, 1.648, 17.387], [3.893, 8.475, 22.692], [3.856, 10.079, 18.878], [3.886, 1.759, 24.079], [2.118, 3.508, 18.922], [3.889, 3.223, 22.685], [5.729, 4.717, 20.756], [7.391, 7.008, 24.087], [0.394, 8.479, 22.69], [0.396, 5.756, 22.498], [7.384, 3.229, 22.691], [0.415, 0.859, 20.421], [0.394, 7.012, 24.081], [2.143, 9.596, 22.984], [3.896, 5.752, 22.501], [5.382, 3.194, 18.758], [7.398, 7.602, 18.536], [2.087, 2.004, 20.646], [7.387, 1.762, 24.081], [9.147, 8.158, 24.513], [1.665, 4.46, 14.207], [1.752, 1.096, 16.594], [2.601, 9.12, 16.939], [2.973, 5.018, 15.557], [0.368, 4.995, 18.635], [7.267, 7.321, 15.564], [2.158, 8.166, 15.187], [10.33, 0.982, 16.747], [9.16, 7.236, 20.456], [6.3, 4.559, 16.819], [7.228, 0.467, 17.069], [5.845, 9.011, 14.814], [7.909, 5.053, 18.764], [2.31, 3.88, 17.004], [1.64, 6.407, 16.554], [5.663, 8.332, 11.414], [7.584, 6.124, 17.106], [4.823, 9.664, 13.014], [0.478, 10.017, 18.883], [9.152, 1.897, 20.614], [3.712, 0.827, 20.49], [4.331, 0.329, 15.157], [6.367, 7.471, 13.312], [3.976, 7.536, 18.843], [8.705, 1.965, 17.496]]}, "structure_after_r2SCAN": {"cell_angstrom": [10.5, 10.5, 30.0], "elements": "Si Si O O O Si O Si Si O O Si O O Si O O O O O O Si O O Si Si Si Si O O O Si O O O O Si O Si O O O O O Si O O O Si O O Si O Si O O Si O O O Si O Si O O O O O Si O Si O O O O Hf O Hf O Hf O O Hf O Hf Hf O O Hf O O O Hf O Hf O Hf O O O Hf O Hf O Hf Hf O Hf O O O O O O O O O O O O Hf O O O O Hf Hf O O Hf O O O Hf Hf Hf O Hf O O Hf O O O O Sn O O Sn Sn O O Sn Tm O O O Tm Sn O O O Sn O O O O", "tags": "01101100010001111011011010111101100111011111110010010011101000001100010021211111222212222112121221111122111221211121212122121212122221222111221111111111111111111111111", "positions_angstrom": [[5.265, 9.789, 6.543], [7.535, 5.786, 9.585], [9.966, 5.999, 16.536], [4.364, 3.748, 6.948], [8.535, 5.119, 10.709], [0.792, 6.314, 17.354], [2.082, 4.79, 7.598], [4.171, 7.804, 8.556], [0.012, 1.104, 7.27], [3.995, 6.932, 14.816], [4.382, 6.175, 8.276], [0.307, 8.926, 6.278], [2.952, 1.602, 7.753], [8.252, 1.755, 12.761], [10.712, 7.525, 13.209], [9.131, 0.228, 10.771], [5.04, 4.016, 14.96], [5.263, 8.869, 7.92], [9.766, 2.664, 10.792], [10.412, 8.828, 12.294], [6.665, 4.502, 9.068], [7.752, 6.6, 13.915], [1.752, 2.946, 9.445], [0.81, 10.486, 6.381], [8.496, 1.664, 14.31], [8.231, 9.89, 6.515], [3.973, 0.223, 13.608], [6.622, 4.065, 15.201], [0.656, 8.035, 14.697], [10.058, 1.669, 14.749], [0.596, 0.721, 8.768], [9.079, 9.217, 11.387], [7.511, 2.712, 15.095], [3.448, 6.298, 5.907], [4.139, 8.991, 5.617], [9.257, 6.753, 13.356], [3.561, 2.533, 11.506], [7.293, 2.21, 10.431], [2.056, 1.378, 9.086], [2.666, 9.861, 14.024], [9.234, 8.233, 10.11], [7.878, 0.264, 14.95], [6.619, 6.811, 10.337], [7.699, 9.15, 12.274], [9.88, 4.252, 10.598], [2.7, 3.906, 11.846], [1.498, 8.148, 5.487], [10.365, 4.466, 9.074], [8.593, 1.674, 11.175], [6.758, 9.815, 5.856], [2.825, 8.132, 7.698], [6.123, 3.211, 9.947], [8.307, 6.558, 8.368], [2.994, 7.885, 6.09], [4.11, 8.167, 10.1], [3.0, 1.288, 10.485], [1.651, 4.911, 12.621], [8.932, 0.849, 6.907], [3.711, 1.64, 12.889], [9.318, 9.075, 5.589], [3.603, 5.219, 7.168], [0.397, 2.699, 7.159], [4.455, 2.186, 7.554], [5.073, 0.924, 6.717], [1.472, 6.583, 12.679], [0.24, 4.614, 11.913], [5.297, 2.321, 8.953], [10.45, 8.149, 7.696], [1.056, 3.74, 8.268], [7.506, 5.045, 14.273], [9.045, 8.014, 8.526], [8.076, 9.159, 7.948], [2.71, 5.937, 24.382], [2.592, 7.358, 20.319], [9.706, 5.937, 24.378], [9.708, 9.067, 19.001], [5.012, 3.249, 11.169], [4.551, 6.207, 20.27], [6.296, 9.542, 16.939], [7.786, 1.174, 20.44], [9.699, 3.128, 24.438], [2.704, 0.687, 24.388], [0.957, 1.979, 24.016], [0.96, 0.725, 22.432], [9.651, 3.481, 19.042], [9.712, 9.816, 22.918], [9.71, 0.688, 24.389], [0.956, 3.452, 22.629], [4.458, 7.227, 24.014], [7.783, 2.805, 19.202], [6.313, 7.425, 20.421], [6.207, 8.377, 24.441], [7.954, 6.241, 20.354], [6.203, 0.687, 24.374], [2.73, 8.826, 18.914], [7.965, 0.72, 22.431], [2.708, 4.565, 22.91], [9.785, 4.8, 20.779], [5.891, 2.134, 20.358], [0.96, 2.514, 18.79], [4.103, 0.664, 16.89], [7.912, 10.354, 18.912], [9.703, 4.562, 22.912], [7.944, 5.973, 22.432], [0.904, 6.255, 20.382], [6.134, 8.91, 18.954], [9.634, 10.001, 17.03], [6.2, 4.567, 22.914], [2.71, 3.129, 24.438], [4.545, 4.792, 18.88], [2.708, 8.379, 24.44], [2.615, 4.865, 20.678], [2.754, 10.037, 20.74], [6.163, 10.107, 20.745], [7.962, 8.698, 22.629], [4.097, 2.231, 18.449], [6.203, 5.935, 24.392], [9.704, 10.083, 20.754], [4.446, 0.718, 22.426], [0.764, 7.646, 18.369], [6.208, 9.808, 22.911], [6.2, 3.127, 24.438], [6.138, 1.725, 17.283], [4.459, 8.694, 22.621], [4.384, 10.218, 18.786], [4.452, 1.978, 24.008], [2.685, 3.671, 18.846], [4.455, 3.441, 22.613], [6.302, 4.924, 20.748], [7.957, 7.226, 24.016], [0.96, 8.698, 22.619], [0.962, 5.974, 22.427], [7.95, 3.447, 22.619], [0.973, 1.06, 20.339], [0.96, 7.231, 24.01], [2.709, 9.815, 22.912], [4.462, 5.97, 22.43], [5.943, 3.301, 18.581], [7.94, 7.743, 18.432], [2.688, 2.156, 20.576], [7.953, 1.981, 24.01], [9.713, 8.377, 24.441], [1.904, 4.543, 14.182], [2.231, 1.25, 16.522], [3.071, 9.238, 16.879], [3.362, 5.094, 15.36], [0.896, 5.151, 18.575], [7.678, 7.384, 15.428], [2.544, 8.236, 15.168], [10.816, 1.098, 16.487], [9.699, 7.427, 20.4], [6.79, 4.648, 16.778], [7.758, 0.561, 16.958], [6.445, 9.187, 14.49], [8.427, 5.207, 18.68], [2.85, 4.07, 16.946], [2.12, 6.551, 16.51], [5.762, 8.268, 11.397], [8.076, 6.267, 17.0], [5.054, 9.735, 12.926], [1.014, 10.143, 18.878], [9.689, 2.085, 20.544], [4.295, 0.975, 20.404], [4.797, 0.445, 15.048], [6.417, 7.263, 13.308], [4.51, 7.673, 18.761], [9.304, 2.085, 17.386]]}, "notes_on_the_results": {"known_limit": "Where our DFT code holds a lanthanide's 4f shell in the core, it uses pslibrary's PAW files with an added f projector. That projector was set by agreement with VASP, so a repeat in VASP isn't wholly independent. "}, "run_times": ["melt and quench of 2 cells with the learned potential PET-MAD, 64 runs (167 atoms): 2,134 to 5,450 s each on 4 vCPUs (AMD EPYC, Intel Xeon).", "r²SCAN relaxation in our DFT code, 127 runs (167 atoms): 148 to 1,973 s each on 16 vCPUs (AMD EPYC, Intel Xeon).", "HSE06 single point in our DFT code, 4 runs (167 atoms): 492 to 807 s each on 16 vCPUs (AMD EPYC)."]}